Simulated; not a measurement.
{"formula": "FeTaSe4", "space_group": "Pmn2_1", "property": "one free layer's structure and bands, and the energy to peel it off the crystal", "method": {"name": "r²SCAN+rVV10", "program": "dft", "known_error": "Layers with moments or a Hubbard U are all but untested against measurement, and in our tests of r²SCAN+rVV10 on others its exfoliation energies lay within the wide scatter of measurements for three crystals and 35% under the one measurement for a fourth, and of gapless layers only graphene has been compared, whose work function it put 0.3 eV too low."}, "notes": ["The layer's values leave out spin–orbit coupling.", "The free layer keeps the order of spins that it has within the crystal, and no other was tried.", "r²SCAN can give a metal moments that the real one lacks, so the layer's may be false, and so may the bands that it has with them.", "The shortest contact between the crystal's layers is Se–Se.", "The layer was relaxed with about 14 Å of vacuum between its images, keeping its symmetry, and wasn't tested for distortions or unstable vibrations. Its cell is converged to about 0.3% by its stress, with any steps made between relaxations in fixed cells.", "The space group and the ground state are the bulk crystal's, as are the sizes of the errors in the later notes, though their warnings about the method hold for the layer too.", "The remaining notes are on the crystal's structure and ground state.", "r²SCAN+rVV10 can give a metal moments that are too large, or that the real one lacks, and can choose the wrong order."], "caution": "Some of these results are doubtful; see the notes after them.", "structure": {"free_layer": {"layer_group_in_its_standard_setting": "p2_1/m11", "cell": {"a": 3.432, "b": 23.428, "gamma": 90.0}, "columns": ["element", "x", "y", "height_Å", "moment_within_its_sphere_μB"], "atoms": [["Fe", 0.25, 0.4306, -0.06, 1.38], ["Fe", 0.25, 0.9306, -0.06, -1.38], ["Fe", 0.75, 0.0694, 0.06, -1.38], ["Fe", 0.75, 0.5694, 0.06, 1.38], ["Ta", 0.25, 0.1721, -0.007, 0.1], ["Ta", 0.25, 0.6721, -0.007, -0.1], ["Ta", 0.75, 0.3279, 0.007, -0.1], ["Ta", 0.75, 0.8279, 0.007, 0.1], ["Se", 0.75, 0.1405, -1.722, 0.03], ["Se", 0.75, 0.6405, -1.722, -0.03], ["Se", 0.75, 0.4041, -1.686, -0.01], ["Se", 0.75, 0.9041, -1.686, 0.01], ["Se", 0.25, 0.2713, -1.437, 0.0], ["Se", 0.25, 0.7713, -1.437, 0.0], ["Se", 0.25, 0.0211, -1.223, 0.15], ["Se", 0.25, 0.5211, -1.223, -0.15], ["Se", 0.75, 0.4789, 1.223, -0.15], ["Se", 0.75, 0.9789, 1.223, 0.15], ["Se", 0.75, 0.2287, 1.437, 0.0], ["Se", 0.75, 0.7287, 1.437, 0.0], ["Se", 0.25, 0.0959, 1.686, 0.01], ["Se", 0.25, 0.5959, 1.686, -0.01], ["Se", 0.25, 0.3595, 1.722, -0.03], ["Se", 0.25, 0.8595, 1.722, 0.03]], "relaxed_in": "r²SCAN+rVV10"}, "bulk_crystal": {"cell": {"a": 3.439, "b": 11.755, "c": 12.421}, "sites": [["Fe", "2a", 0, 0.0369, 0], ["Fe", "2a", 0, 0.2409, 0.49], ["Ta", "2a", 0, 0.5548, 0.9956], ["Ta", "2a", 0, 0.7584, 0.4948], ["Se", "2a", 0, 0.0596, 0.3974], ["Se", "2a", 0, 0.1788, 0.8568], ["Se", "2a", 0, 0.3557, 0.1103], ["Se", "2a", 0, 0.3828, 0.6335], ["Se", "2a", 0, 0.5591, 0.3814], ["Se", "2a", 0, 0.7061, 0.8591], ["Se", "2a", 0, 0.8558, 0.0925], ["Se", "2a", 0, 0.9102, 0.6312]], "relaxed_in": "r²SCAN+rVV10", "starting_structure": "a guess, made by putting other elements into another crystal's structure, and relaxing or resizing it with learned potentials"}}, "values": {"exfoliation_energy_meV_per_Å2": 22.4, "exfoliation_energy_meV_per_atom": 75, "layer_band_gap_eV": 0.0, "layer_states_at_fermi_level_per_eV_per_atom": 0.18, "layer_band_overlap_eV": 0.08, "layer_work_function_eV": 5.25, "layer_magnetic_order": "antiferromagnetic", "layer_thickness_between_outermost_nuclei_Å": 3.44, "layer_strain_when_freed_percent": {"least": -0.4, "greatest": -0.2}, "layer_spacing_in_the_crystal_Å": 6.21, "shortest_contact_between_layers_Å": 3.59}, "ground_state": {"method": "r²SCAN+rVV10", "program": "dft", "energy_above_hull_meV_per_atom": 20, "magnetic_order": "antiferromagnetic", "kind_of_order_is_decided_in_this_method": false}, "notes_on_the_results": {"notes": ["The layer's bands overlap only slightly, and the method makes gaps too narrow, so the real layer may have one.", "The cell given is the layer's magnetic one, with 2 times the area of its chemical cell.", "The remaining notes are on the crystal's structure and ground state.", "The crystal's relaxation began in space group Pm with 24 atoms in the primitive cell, and ended within 0.03 Å of the higher symmetry of space group Pmn2_1.", "The magnetic order is undecided, since the lowest states are too close to rank with confidence.", "The ground state's bands, in r²SCAN+rVV10, touch or overlap only slightly, and that functional can close a real gap."]}, "run_times": {"this_property": ["r²SCAN+rVV10 single point, 10 runs (spin-polarised): from 52 s (24 atoms, 48 k-points, cell with vacuum) to 20 min (48 atoms, 288 k-points) on 16 vCPUs, summing to 81 min.", "r²SCAN+rVV10 relaxation in a fixed cell, 4 runs (24 atoms, 48 k-points, spin-polarised, cell with vacuum): from 44 s to 76 s (both of those: 5 steps) on 16 vCPUs (AMD EPYC), summing to 3.6 min.", "r²SCAN+rVV10 single point with band energies, 3 runs (24 atoms, 48 k-points, spin-polarised, cell with vacuum): from 1.9 min (bands at 59 k-points) to 2.9 min (bands at 73 k-points) on 16 vCPUs (AMD EPYC), summing to 7.2 min.", "Together these used 24 vCPU-hours."]}}